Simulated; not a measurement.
{"formula": "CuH", "space_group": "P6_3mc", "property": "relaxed structure and ground state", "method": {"name": "OFR2", "program": "VASP 6.6.1", "in_general": "The crystal is relaxed with density functional theory in VASP, a plane-wave PAW code, using OFR2, a meta-GGA functional that takes the density's Laplacian in place of the orbitals' kinetic energy, with spin. DFT starts from a learned potential's guess (PET-MAD or PET-OMat) where that lies near the starting structure, and from the starting structure too where the guess goes far. A few collinear magnetic orders are tried wherever a moment survives, and the relaxation keeps the starting symmetry unless such an order lowers it. All this is at 0 K, for perfectly ordered crystals, without zero-point energy, spin–orbit coupling, a Hubbard U or long-range dispersion forces. VASP gives the energies, forces and stresses, and our own optimiser moves the atoms and the cell, with the stress corrected for the finite cutoff. In our tests 14 of 17 magnets with up to four atoms gave a result, for 4 to 38 core-hours each, and most larger ones hadn't after three hours on 16 CPUs. Its stress missed its energy's slope by enough to move the volumes of elemental H, Mn and Fe by 4 to 5%, and its forces on Zr were noisy by up to 0.08 eV/Å. Two elements that it doesn't take here converged in it to energies that seem too low by over 0.1 eV per atom, and a compound could do the same.", "caveats": ["In our tests this functional took one or more elements, which it isn't run on, to energies that seem too low by over 0.1 eV per atom. A compound could do the same."]}, "structure": {"cell": {"a": 2.816, "c": 4.518}, "sites": [["Cu", "2b", "1/3", "2/3", 0], ["H", "2b", "1/3", "2/3", 0.3801]], "relaxed_in": "OFR2", "starting_structure": "a measured one from the Crystallography Open Database", "before_relaxation": {"space_group": "P6_3mc", "cell": {"a": 2.893, "c": 4.614}, "sites": [["Cu", "2b", "1/3", "2/3", 0], ["H", "2b", "1/3", "2/3", 0.385]]}}, "values": {"volume_Å3_per_atom": 7.76, "density_g_per_cm3": 6.91, "formation_energy_eV_per_atom": 0.103, "band_gap_eV": 0.63, "least_direct_gap_eV": 1.55, "magnetic_order": "none"}, "measured": ["Measured at an unlisted temperature: a = 2.893 Å and c = 4.614 Å (Wyckoff, Crystal Structures, volume 1, 1963; COD 9008866). The relaxed volume is 7.2% smaller. In the measured cell, the relaxed fractional coordinates put every atom within 0.02 Å of its measured place."], "notes_on_the_results": {"notes": ["Relaxed CuH: space group P6_3mc, 4 atoms in the primitive cell, 7.76 Å³ per atom, 6.91 g/cm³", "Neighbours: Cu has 4 H (3 at 1.71 and 1 at 1.72 Å) and 12 Cu (6 at 2.78 and 6 at 2.82 Å) [CuH₄ tetrahedron]. H has 4 Cu (3 at 1.71 and 1 at 1.72 Å).", "Formation energy: 0.103 eV per atom, from fcc Cu (space group Fm-3m) and H₂ molecules.", "Magnetism: no moments survive from a start with parallel spins.", "Band gap (OFR2): 0.63 eV, indirect, from a point near k = (0.24, 0.24, 0) to Γ. The least direct gap is 1.55 eV, at a point near k = (0.33, 0.33, 0). Here k is in the reciprocal axes of the conventional cell."]}, "run_times": {"this_calculation": ["VASP, OFR2 single point, 3 runs (4 atoms): from 25 s (196 k-points, spin-polarised, light settings) to 39 s (864 k-points) on 4 vCPUs, summing to 92 s.", "The learned potential PET-OMat, finite-difference Hessian to precondition DFT's relaxation, 2 runs (4 atoms): 9 to 10 s each on 4 vCPUs (AMD EPYC).", "VASP, OFR2 relaxation, 2 runs (4 atoms): 61 s (405 k-points, 4 steps) and 1.8 min (847 k-points, 3 steps) on 4 vCPUs.", "VASP, OFR2 single point with band energies (4 atoms, 847 k-points, bands at 363 k-points): 2.6 min on 4 vCPUs (AMD EPYC).", "Together these used 29 vCPU-minutes."]}}